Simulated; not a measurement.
{"series": "Wet etching of SiF₃–Ge(GeH₃)₃, with 3 further water molecules", "what_changes": "the etchant", "about": "These values are gathered from the members' own records, and the series may have further members that aren't given here. A pair of members is compared in the methods that have both. The methods disagree on it if two put it in opposite orders, each by more than any stated margin, and it's otherwise too close to tell if one is within that margin. Signs are counted likewise. A percentage is null where the mean size is within the margin. Agreement between methods doesn't show that they're right.", "quantities": [{"quantity": "the free-energy barrier at 25 °C, in kJ/mol, as the largest rise from the separate reactants, their complex or an intermediate", "methods_and_checks": ["Each cluster is a free molecule, whose name gives the bond that breaks after a dash, or as atoms 1 and 2 of its SMILES, and one step's rate isn't a film's etch rate. The functionals' values are def2-TZVPD single points by PySCF 2.15.1, in SMD water unless another continuum is named, on B3LYP-D4's structures, which a learned potential proposed, and with B3LYP-D4's vibrations. Any CCSD(T) is Psi4 1.11's DLPNO, with MP2's correction to the basis limit and ωB97M-V's solvation. The separate reactants are the cluster alone, and the etchant with its waters, each at 1 mol/L but for water, which is pure. Every method's barrier is along the path whose top is the lowest found by ωB97M-V, though it may start from a minimum beside that path, and every method's highest free energy is on that same path, which needn't be the lowest by the other methods. These calculations missed their check against measurements. ωB97M-V's barriers are 13 kJ/mol (17%) off on average for molecules in water, and order 49 of 53 clearly different pairs rightly, but its differences are about as far off as the measured ones are large. Against films' etch rates it's 27 kJ/mol (30%) off for Si, Ge and their compounds, and 44 (54%) too low for metals' oxides. It orders only 24 of 35 clear pairs of films rightly, and wrongly makes nitride faster than silica in dilute HF, and Ge slower than Si in H₂O₂.", {"for": ["OH⁻"], "about": "Water's own path also runs in such a bath, so a barrier above water's doesn't mean that this etchant slows the step."}, {"for": ["H₂O₂, as an oxidant", "HO₂⁻, as an oxidant", "peracetic acid, as an oxidant"], "about": "In our oxidations by peroxides, ωB97M-V is on average 14 kJ/mol (about 12% of the barrier) above CCSD(T) at 100 highest saddles whose O–O is over 1.7 Å, by up to 49, but on average level with it at 292 shorter ones. So a barrier with a long O–O is probably too high, and its choice between two mechanisms with unlike O–O lengths is unreliable."}, {"for": ["H₂O₂, as an oxidant", "HO₂⁻, as an oxidant", "peracetic acid, as an oxidant"], "about": "The products' complex is the lowest oxidised form that was found, which may lie further steps beyond the last saddle."}], "members": [{"member": "water", "note": "Associative.", "ωB97M-V": 75.2, "PBE0-D3(BJ)": 70.5, "r²SCAN-D4": 64.7, "LC-ωPBE-D3(BJ)": 97.3, "ωB97M-V in C-PCM": 88.5}, {"member": "OH⁻", "note": "Associative. Its record lists a doubt.", "ωB97M-V": 37.4, "PBE0-D3(BJ)": 41.0, "r²SCAN-D4": 36.0, "LC-ωPBE-D3(BJ)": 49.5, "ωB97M-V in C-PCM": 45.7}, {"member": "HF", "note": "Associative. Its record lists a doubt.", "ωB97M-V": 72.9, "PBE0-D3(BJ)": 75.8, "r²SCAN-D4": 63.8, "LC-ωPBE-D3(BJ)": 96.7, "ωB97M-V in C-PCM": 81.1}, {"member": "F⁻", "note": "Associative. Its record lists a doubt.", "ωB97M-V": 31.3, "PBE0-D3(BJ)": 36.8, "r²SCAN-D4": 30.5, "LC-ωPBE-D3(BJ)": 53.4, "ωB97M-V in C-PCM": 36.7}, {"member": "HF₂⁻", "note": "Associative. Its record lists a doubt.", "ωB97M-V": 40.9, "PBE0-D3(BJ)": 41.5, "r²SCAN-D4": 35.9, "LC-ωPBE-D3(BJ)": 44.2, "ωB97M-V in C-PCM": 45.3}, {"member": "H₂O₂, as an oxidant", "note": "Oxidation in several steps.", "ωB97M-V": 67.8, "PBE0-D3(BJ)": 48.8, "r²SCAN-D4": 28.4, "LC-ωPBE-D3(BJ)": 87.1, "ωB97M-V in C-PCM": 73.3}, {"member": "HO₂⁻, as an oxidant", "note": "Oxidation in several steps. Its record lists a doubt.", "ωB97M-V": 38.1, "PBE0-D3(BJ)": 41.2, "r²SCAN-D4": 35.4, "LC-ωPBE-D3(BJ)": 55.3, "ωB97M-V in C-PCM": 43.2}, {"member": "peracetic acid, as an oxidant", "note": "Oxidation in several steps.", "ωB97M-V": 53.5, "LC-ωPBE-D3(BJ)": 55.3, "ωB97M-V in C-PCM": 70.8}]}, {"quantity": "the path's highest free energy above the separate reactants at 25 °C, in kJ/mol", "methods_and_checks": ["Each cluster is a free molecule, whose name gives the bond that breaks after a dash, or as atoms 1 and 2 of its SMILES, and one step's rate isn't a film's etch rate. The functionals' values are def2-TZVPD single points by PySCF 2.15.1, in SMD water unless another continuum is named, on B3LYP-D4's structures, which a learned potential proposed, and with B3LYP-D4's vibrations. Any CCSD(T) is Psi4 1.11's DLPNO, with MP2's correction to the basis limit and ωB97M-V's solvation. The separate reactants are the cluster alone, and the etchant with its waters, each at 1 mol/L but for water, which is pure. Every method's barrier is along the path whose top is the lowest found by ωB97M-V, though it may start from a minimum beside that path, and every method's highest free energy is on that same path, which needn't be the lowest by the other methods. These calculations missed their check against measurements. ωB97M-V's barriers are 13 kJ/mol (17%) off on average for molecules in water, and order 49 of 53 clearly different pairs rightly, but its differences are about as far off as the measured ones are large. Against films' etch rates it's 27 kJ/mol (30%) off for Si, Ge and their compounds, and 44 (54%) too low for metals' oxides. It orders only 24 of 35 clear pairs of films rightly, and wrongly makes nitride faster than silica in dilute HF, and Ge slower than Si in H₂O₂.", {"for": ["OH⁻"], "about": "Water's own path also runs in such a bath, so a barrier above water's doesn't mean that this etchant slows the step."}, {"for": ["H₂O₂, as an oxidant", "HO₂⁻, as an oxidant", "peracetic acid, as an oxidant"], "about": "In our oxidations by peroxides, ωB97M-V is on average 14 kJ/mol (about 12% of the barrier) above CCSD(T) at 100 highest saddles whose O–O is over 1.7 Å, by up to 49, but on average level with it at 292 shorter ones. So a barrier with a long O–O is probably too high, and its choice between two mechanisms with unlike O–O lengths is unreliable."}, {"for": ["H₂O₂, as an oxidant", "HO₂⁻, as an oxidant", "peracetic acid, as an oxidant"], "about": "The products' complex is the lowest oxidised form that was found, which may lie further steps beyond the last saddle."}], "members": [{"member": "water", "ωB97M-V": 75.2, "PBE0-D3(BJ)": 70.5, "r²SCAN-D4": 64.7, "LC-ωPBE-D3(BJ)": 97.3, "ωB97M-V in C-PCM": 88.5}, {"member": "OH⁻", "ωB97M-V": 37.4, "PBE0-D3(BJ)": 41.0, "r²SCAN-D4": 36.0, "LC-ωPBE-D3(BJ)": 40.8, "ωB97M-V in C-PCM": 45.7}, {"member": "HF", "ωB97M-V": 72.9, "PBE0-D3(BJ)": 75.8, "r²SCAN-D4": 63.8, "LC-ωPBE-D3(BJ)": 96.7, "ωB97M-V in C-PCM": 81.1}, {"member": "F⁻", "ωB97M-V": 31.3, "PBE0-D3(BJ)": 36.8, "r²SCAN-D4": 30.5, "LC-ωPBE-D3(BJ)": 39.8, "ωB97M-V in C-PCM": 36.7}, {"member": "HF₂⁻", "ωB97M-V": 40.9, "PBE0-D3(BJ)": 41.5, "r²SCAN-D4": 35.9, "LC-ωPBE-D3(BJ)": 44.2, "ωB97M-V in C-PCM": 45.3}, {"member": "H₂O₂, as an oxidant", "ωB97M-V": 67.8, "PBE0-D3(BJ)": 48.8, "r²SCAN-D4": 28.4, "LC-ωPBE-D3(BJ)": 87.1, "ωB97M-V in C-PCM": 73.3}, {"member": "HO₂⁻, as an oxidant", "ωB97M-V": 38.1, "PBE0-D3(BJ)": 41.2, "r²SCAN-D4": 35.4, "LC-ωPBE-D3(BJ)": 43.3, "ωB97M-V in C-PCM": 43.2}, {"member": "peracetic acid, as an oxidant", "ωB97M-V": 53.5, "LC-ωPBE-D3(BJ)": 55.3, "ωB97M-V in C-PCM": 70.8}]}, {"quantity": "the free energy of the whole reaction with the neutral reagent, between separate molecules with no explicit water at 25 °C, in kJ/mol", "methods_and_checks": ["Each cluster is a free molecule, whose name gives the bond that breaks after a dash, or as atoms 1 and 2 of its SMILES, and one step's rate isn't a film's etch rate. The functionals' values are def2-TZVPD single points by PySCF 2.15.1, in SMD water unless another continuum is named, on B3LYP-D4's structures, which a learned potential proposed, and with B3LYP-D4's vibrations. Any CCSD(T) is Psi4 1.11's DLPNO, with MP2's correction to the basis limit and ωB97M-V's solvation. The separate reactants are the cluster alone, and the etchant with its waters, each at 1 mol/L but for water, which is pure.", "Against eight measured equilibria, ωB97M-V's net reactions are 28 kJ/mol (109%) too favourable for the four in which HF replaces a borate's OH, and 6 (47%) off on average for the rest.", {"for": ["HF"], "about": "Against the NBS tables (Wagman et al., J. Phys. Chem. Ref. Data 11, Suppl. 2, 1982), ωB97M-V in SMD hydrates a lone HF 14 kJ/mol (43%) too weakly, and a water 4 kJ/mol (16%) too strongly, which by itself makes the side with HF too high."}], "members": [{"member": "water", "ωB97M-V": -87.8, "PBE0-D3(BJ)": -74.9, "r²SCAN-D4": -90.4, "LC-ωPBE-D3(BJ)": -77.8, "ωB97M-V in C-PCM": -99.3}, {"member": "HF", "ωB97M-V": -99.6, "PBE0-D3(BJ)": -85.7, "r²SCAN-D4": -105.2, "LC-ωPBE-D3(BJ)": -87.4, "ωB97M-V in C-PCM": -108.5}, {"member": "H₂O₂, as an oxidant", "ωB97M-V": -448.4, "PBE0-D3(BJ)": -429.7, "r²SCAN-D4": -443.6, "LC-ωPBE-D3(BJ)": -440.9, "ωB97M-V in C-PCM": -447.9}, {"member": "peracetic acid, as an oxidant", "ωB97M-V": -451.7, "PBE0-D3(BJ)": -430.7, "r²SCAN-D4": -437.4, "LC-ωPBE-D3(BJ)": -445.3, "ωB97M-V in C-PCM": -449.4}], "agreement": {"margin": 4.0, "all methods": {"on_each_member's_sign": {"agree": 4, "disagree": 0}, "on_each_pair's_order": {"agree": 5, "disagree": 1}}, "PBE0-D3(BJ) against ωB97M-V": {"on_each_member's_sign": {"agree": 4, "disagree": 0}, "on_each_pair's_order": {"agree": 5, "disagree": 0, "too_close_to_tell": 1}, "mean_difference": 16.6, "mean_absolute_difference_as_percent_of_the_mean_size": 6.1, "mean_absolute_difference_in_changes_between_members_as_percent_of_their_mean_size": 2.0}, "r²SCAN-D4 against ωB97M-V": {"on_each_member's_sign": {"agree": 4, "disagree": 0}, "on_each_pair's_order": {"agree": 5, "disagree": 0, "too_close_to_tell": 1}, "mean_difference": 2.72, "mean_absolute_difference_as_percent_of_the_mean_size": 2.5, "mean_absolute_difference_in_changes_between_members_as_percent_of_their_mean_size": 4.7}, "LC-ωPBE-D3(BJ) against ωB97M-V": {"on_each_member's_sign": {"agree": 4, "disagree": 0}, "on_each_pair's_order": {"agree": 5, "disagree": 0, "too_close_to_tell": 1}, "mean_difference": 9.02, "mean_absolute_difference_as_percent_of_the_mean_size": 3.3, "mean_absolute_difference_in_changes_between_members_as_percent_of_their_mean_size": 1.4}, "ωB97M-V in C-PCM against ωB97M-V": {"on_each_member's_sign": {"agree": 4, "disagree": 0}, "on_each_pair's_order": {"agree": 5, "disagree": 0, "too_close_to_tell": 1}, "mean_difference": -4.4, "mean_absolute_difference_as_percent_of_the_mean_size": 2.1, "mean_absolute_difference_in_changes_between_members_as_percent_of_their_mean_size": 3.5}}}]}